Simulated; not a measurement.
{"material": "amorphous LaAlO₃", "defect": "H in place of O", "method": "These results are calculated by density functional theory, in the hybrid HSE06 unless a key names another functional. The film is modelled by 6 periodic cells, with no surface, which were chosen from 8 for a low energy and a wide gap. First the learned potential PET-MAD-S 1.6 quenched them from the melt at about 60 K/ps, with springs to keep hot anions from pairing. r²SCAN then aged each by keeping whichever of over 100 local disturbances lowered it, and r²SCAN+rVV10 relaxed it to zero stress. Plain r²SCAN then relaxed its atoms once more. Each site is a random O atom of a cell. The film only relaxes about the defect, and isn't melted or annealed with it, so an impurity that was there during growth may be bonded otherwise. Our plane-wave PAW DFT code relaxed each charge at fixed volume and spin, first in r²SCAN (500 eV) from distorted starts and from the neighbouring charges' structures, and then in HSE06 (450 eV) from the best of those, at the k-point (¼, ¼, ¼), with Γ too for the band edges. Spin–orbit coupling and zero-point motion are left out. Charged cells have Kumagai and Oba's correction, and vertical levels that of Gake et al., both in our own code, with the film's dielectric constants from perturbation theory in r²SCAN, at Γ in one to three of its cells.", "known_error": "In our tests, mostly on vacancies, H and main-group guests in oxides and nitrides, a site's thermodynamic level in HSE06 moved by 0.05 eV in VASP at the same structures (root mean square), by 0.2 in a cell four times as large, and by 0.2 with 60% more starts, which moved a mean of six sites by 0.1. Most hardly moved, and a few by 1 eV or more. Those starts moved HSE06's vertical levels by 0.4 eV, and formation energies in both HSE06 and r²SCAN by 0.2, apart from two sites in Si₃N₄. Where we compared them, HSE06's gaps of such cells lay from about 1.5 eV under measured ones (SiO₂ and AlN) to about 1 over (Nb₂O₅), so whether a level near an edge is in a real film's gap isn't settled.", "check_against_measurements": "In HSE06, eleven vertical levels in amorphous oxides were 0.9 eV from measured absorption, photoemission and detrapping energies (root mean square), which misses our bar of 0.6, though an absorption also has the attraction that these leave out. The error in a change was 1.2 eV, against 2.1 for predicting none. HSE06's thermodynamic levels in two silicate glasses failed against redox potentials in melts: under 80% of pairs were in order, and changes were worse than predicting none. A melt compensates each charge and these cells don't, and the errors follow the defect's charge, by about 1 eV for each unit.", "definitions": "A level is the Fermi level at which two relaxed charges are equal in energy, whatever barrier lies between them. A vertical level keeps the atoms of its first charge, and has no attraction between electron and hole. Each method's edges are its own highest filled and lowest empty levels of the same cell with nothing added. They can be tail states, and they and the film's own traps can lie on the miscoordinated atoms that a fast quench leaves. U is the level at which a charge gains an electron less that at which it loses one. It is given only at sites where every carrier is on or beside the defect, so its mean needn't be the difference of the mean levels. A carrier counts as spread if under about half of it lies in a sphere of 15 atoms' volume. So small a cell can't hold a shallow, hydrogen-like state. A state with no unpaired electron is spin-restricted. Each method has its own state of each charge, which is the lowest that it found, except that one with a spread carrier has to be 0.7 eV lower to count, and one with a carrier trapped elsewhere 0.5 eV. Charges that weren't tried can be lower, as the film itself can trap further carriers. A bond is any contact within 0.45 Å of the covalent radii's sum that no third atom bridges at over 80°. Formation energies have the Fermi level at the method's own valence edge, and exchange atoms with H₂ molecules and O₂ molecules. They leave out what the glass itself gained, where undoing the defect shows a gain. An atom's spin or share is that in its Voronoi cell.", "charges_tried": ["+1", "0", "−1"], "site": "2 of 6", "place_angstrom": [0.8, 8.3, 4.4], "bonds_of_the_O_that_was_there_in_r2scan": "Al at 1.77, Al at 1.78, La at 2.48, La at 2.77 Å", "the_host_cells_atoms_by_number_of_bonds_in_r2scan": {"Al": {"4": 21}, "La": {"6": 4, "7": 9, "8": 5, "9": 3}, "O": {"3": 17, "4": 43, "5": 3}}, "structure_before_relaxing_made_from_the_r2scan_host": {"lattice_angstrom": [[11.411, -0.065, 0.473], [-0.072, 11.292, -0.058], [0.481, -0.054, 11.593]], "positions_angstrom": {"Al1": [11.92, 5.52, 1.99], "Al2": [7.65, 8.76, 8.84], "Al3": [3.62, 9.73, 10.02], "Al4": [2.26, 4.85, 5.57], "Al5": [9.8, 1.09, 1.59], "Al6": [4.79, 3.87, 7.69], "Al7": [2.15, 7.43, 3.64], "Al8": [1.24, 0.4, 2.74], "Al9": [10.94, 6.61, 10.83], "Al10": [7.54, 11.59, 9.66], "Al11": [1.24, 2.41, 1.08], "Al12": [5.51, 10.56, 7.52], "Al13": [8.91, 5.59, 6.35], "Al14": [5.72, 2.47, 2.83], "Al15": [5.04, 7.95, 3.65], "Al16": [11.21, 4.38, 7.81], "Al17": [11.03, 9.11, 3.89], "Al18": [5.98, 10.92, 4.45], "Al19": [9.51, 6.64, 3.52], "Al20": [9.07, 0.08, 4.43], "Al21": [2.03, 7.95, 8.75], "La22": [8.03, 2.12, 7.08], "La23": [11.22, 7.58, 7.05], "La24": [10.89, 3.4, 4.6], "La25": [10.33, 2.48, 10.2], "La26": [11.61, 0.79, 6.89], "La27": [2.59, 9.81, 5.88], "La28": [4.68, 11.22, 0.88], "La29": [6.4, 4.93, 4.74], "La30": [2.49, 4.85, 9.91], "La31": [4.94, 7.1, 7.62], "La32": [2.52, 1.21, 9.29], "La33": [8.25, 9.52, 1.08], "La34": [7.91, 5.55, 9.33], "La35": [8.18, 4.66, 1.39], "La36": [7.71, 8.44, 5.52], "La37": [4.89, 7.22, 0.02], "La38": [5.85, 3.12, 10.69], "La39": [0.9, 8.65, 0.45], "La40": [3.65, 1.87, 5.25], "La41": [10.57, 10.08, 9.61], "La42": [3.56, 4.71, 2.23], "O43": [9.11, 0.75, 8.87], "O44": [8.82, 0.12, 2.7], "O45": [9.65, 6.81, 5.29], "O46": [10.56, 2.89, 7.22], "O47": [4.68, 3.48, 3.88], "O48": [9.83, 9.89, 4.88], "O49": [9.22, 5.48, -0.69], "O50": [0.68, 5.33, 6.11], "O51": [7.92, 3.22, 9.22], "O52": [4.08, 0.08, 10.56], "O53": [10.43, 5.29, 2.9], "O54": [11.34, 1.49, 2.53], "O55": [7.36, 6.26, 6.75], "O56": [5.52, 7.23, 5.2], "O57": [8.68, 4.12, 5.49], "O58": [3.75, 9.01, 11.64], "O59": [9.81, 11.26, 0.18], "O60": [1.78, 3.25, 4.93], "O61": [10.53, 8.25, 11.41], "O62": [6.6, 7.56, 9.55], "O63": [9.93, 1.41, 5.13], "O64": [9.84, 5.5, 7.81], "O65": [6.07, 9.25, 0.84], "O66": [1.69, 0.32, 4.42], "O67": [11.75, 6.11, 0.35], "O68": [5.41, 0.83, 3.42], "O69": [10.1, 8.11, 2.78], "O70": [1.58, 6.9, 2.04], "O71": [3.97, 3.02, 9.0], "O72": [4.21, 9.69, 8.34], "O73": [3.37, 7.13, 9.54], "O74": [4.88, 10.88, 5.86], "O75": [2.4, 1.2, 1.7], "O76": [0.5, 7.11, 8.93], "O77": [2.4, 7.83, 7.04], "O78": [4.92, 2.62, 1.3], "O79": [9.18, 8.35, 8.1], "O80": [8.06, 9.93, 10.06], "O81": [2.54, 0.83, 6.97], "O82": [7.84, 6.34, 3.25], "O83": [6.92, 0.94, 11.19], "O84": [3.41, 8.65, 3.8], "O85": [6.45, 0.52, 8.38], "O86": [5.79, 3.03, 6.52], "O87": [11.96, 4.01, 9.31], "O88": [1.6, 2.62, 10.98], "O89": [6.64, 9.19, 7.42], "O90": [9.86, 2.6, 12.53], "O91": [7.56, -0.02, 5.32], "O92": [5.54, 5.1, 8.67], "O93": [6.94, 5.09, 11.51], "O94": [2.67, 5.9, 4.26], "O95": [6.22, 9.33, 3.75], "O96": [4.9, 6.7, 2.41], "O97": [0.39, 9.89, 7.0], "O98": [1.85, 9.47, 9.71], "O99": [3.58, 5.05, -0.03], "O100": [11.72, 0.84, 9.28], "O101": [1.25, 4.02, 1.84], "O102": [11.96, 10.05, 2.72], "O103": [3.56, 4.73, 6.75], "O104": [7.18, 3.36, 3.02], "H105": [0.8, 8.3, 4.4]}}, "gap_in_hse06_ev": 5.29, "gap_in_r2scan_ev": 4.23, "levels": [{"charges": "+1/0", "above_valence_edge_in_hse06_ev": 4.97, "below_conduction_edge_in_hse06_ev": 0.32, "above_valence_edge_in_r2scan_ev": 4.12, "notes_on_hse06": ["Here the spin changes on the atoms beside the H, and hardly on the H itself."]}, {"charges": "0/−1", "above_valence_edge_in_hse06_ev": 3.73, "below_conduction_edge_in_hse06_ev": 1.57, "above_valence_edge_in_r2scan_ev": 3.09, "notes_on_hse06": ["Here the spin changes on the atoms beside the H, and hardly on the H itself."]}, {"charges": "+1/−1", "above_valence_edge_in_hse06_ev": 4.35, "below_conduction_edge_in_hse06_ev": 0.94, "above_valence_edge_in_r2scan_ev": 3.6}], "vertical_levels": [{"from_charge": "0", "to_charge": "+1", "above_valence_edge_in_hse06_ev": 3.05, "below_conduction_edge_in_hse06_ev": 2.24}, {"from_charge": "−1", "to_charge": "0", "above_valence_edge_in_hse06_ev": 1.93, "below_conduction_edge_in_hse06_ev": 3.36}], "u_by_charge_in_hse06_ev": {"0": -1.24}, "states_in_hse06": [{"charge": "+1", "unpaired_electrons": 0, "lowest_of_the_charges_tried_at_fermi_levels": "below 4.35 eV", "formation_energy_in_hse06_ev": 2.01, "formation_energy_in_r2scan_ev": 2.92, "correction_included_in_hse06_ev": 0.05, "bonds_of_the_added_H": "Al at 1.66, La at 2.53, La at 2.77 Å", "other_minima": [{"uncorrected_energy_over_this_in_hse06_ev": 0.08, "unpaired_electrons": 0}], "unpaired_electrons_tried_in_either_method": [0], "starts": {"HSE06": 2, "r²SCAN": 13}, "largest_force_ev_per_angstrom": 0.035, "relaxed_positions_of_atoms_that_moved_over_0.15_angstrom": {"Al7": [2.98, 7.21, 3.19], "Al15": [5.41, 8.2, 3.18], "Al18": [6.08, 11.07, 4.54], "La27": [2.68, 9.79, 5.74], "La28": [4.51, 11.36, 0.97], "La33": [8.27, 9.44, 1.23], "La37": [4.82, 7.04, -0.02], "La42": [3.48, 4.4, 2.19], "O43": [9.06, 0.7, 9.01], "O56": [5.78, 7.31, 4.76], "O63": [10.11, 1.42, 5.03], "O65": [6.05, 8.63, 1.47], "O80": [7.94, 9.86, 10.21], "O82": [7.89, 6.29, 3.09], "O83": [6.78, 0.85, 11.28], "O84": [3.65, 8.78, 3.63], "O91": [7.61, 0.32, 5.39], "O95": [6.53, 9.58, 3.79], "O96": [4.48, 6.64, 2.37], "O99": [3.59, 4.9, -0.04], "H105": [0.65, 8.49, 4.38]}}, {"charge": "0", "unpaired_electrons": 1, "carriers": "on or beside the defect", "formation_energy_in_hse06_ev": 6.99, "formation_energy_in_r2scan_ev": 7.04, "bonds_of_the_added_H": "Al at 1.63, La at 2.43, La at 2.47 Å", "atoms_with_most_spin": [{"atom": "Al17", "spin": 0.21, "from_the_added_atom_angstrom": 1.6, "bonds": "H at 1.63, O at 1.77, O at 1.78, O at 1.82 Å"}, {"atom": "La27", "spin": 0.15, "from_the_added_atom_angstrom": 2.5, "bonds": "O at 2.25, O at 2.43, H at 2.47, O at 2.48, O at 2.62, O at 2.79, O at 2.86 Å"}, {"atom": "La26", "spin": 0.14, "from_the_added_atom_angstrom": 3.8, "bonds": "O at 2.35, O at 2.41, O at 2.45, O at 2.47, O at 2.49, O at 2.70, O at 2.77 Å"}, {"atom": "H105", "spin": 0.1}], "other_minima": [{"uncorrected_energy_over_this_in_hse06_ev": 0.08, "unpaired_electrons": 1}], "unpaired_electrons_tried_in_either_method": [1], "starts": {"HSE06": 2, "r²SCAN": 28}, "largest_force_ev_per_angstrom": 0.028, "relaxed_positions_of_atoms_that_moved_over_0.15_angstrom": {"Al2": [7.66, 8.63, 8.98], "Al3": [3.78, 9.85, 10.21], "Al4": [2.47, 5.61, 5.62], "Al5": [9.62, 1.14, 1.5], "Al6": [4.75, 4.02, 7.58], "Al7": [3.07, 7.3, 3.16], "Al8": [1.08, 0.67, 2.78], "Al9": [10.94, 6.8, 10.99], "Al10": [7.63, 11.56, 9.47], "Al11": [1.08, 2.35, 0.84], "Al12": [5.6, 10.43, 7.53], "Al13": [8.91, 5.49, 6.23], "Al14": [5.71, 2.33, 2.87], "Al15": [5.54, 8.05, 3.07], "Al16": [11.47, 4.32, 7.84], "Al17": [11.21, 9.41, 4.13], "Al19": [9.82, 6.82, 3.52], "Al20": [8.94, 0.13, 4.4], "Al21": [2.11, 8.04, 8.95], "La22": [7.9, 2.11, 6.9], "La23": [11.22, 7.48, 7.25], "La24": [11.04, 3.3, 4.52], "La25": [10.1, 2.26, 10.2], "La26": [11.36, 0.5, 6.86], "La27": [2.63, 9.59, 5.66], "La28": [4.12, 11.23, 1.27], "La29": [6.19, 4.85, 4.79], "La30": [2.3, 4.71, 9.89], "La31": [4.93, 7.15, 7.82], "La32": [2.5, 1.03, 9.04], "La33": [8.25, 9.09, 1.56], "La34": [8.06, 5.53, 9.27], "La37": [4.77, 6.82, -0.06], "La38": [5.97, 2.96, 10.66], "La39": [0.99, 8.66, 0.66], "La40": [2.99, 2.47, 5.57], "La41": [10.56, 10.0, 9.78], "La42": [3.42, 4.19, 2.16], "O43": [9.16, 0.6, 8.54], "O46": [11.55, 2.94, 6.8], "O47": [4.56, 3.16, 3.94], "O48": [9.64, 9.89, 4.78], "O49": [9.07, 5.86, -0.56], "O50": [1.27, 5.55, 6.89], "O51": [8.12, 3.28, 8.94], "O52": [4.13, 0.23, 10.71], "O53": [10.56, 5.34, 3.0], "O54": [11.21, 1.48, 2.32], "O56": [5.91, 7.2, 4.63], "O57": [8.64, 4.05, 5.34], "O58": [3.93, 9.05, 11.76], "O59": [9.78, 11.48, 0.01], "O60": [2.03, 4.36, 4.44], "O61": [10.64, 8.4, 11.71], "O62": [6.55, 7.43, 9.63], "O64": [9.99, 5.27, 7.56], "O65": [6.16, 8.2, 1.37], "O66": [1.28, 1.55, 4.25], "O68": [5.44, 0.64, 3.31], "O69": [10.68, 8.22, 2.92], "O70": [1.82, 6.77, 2.03], "O71": [3.4, 3.08, 8.19], "O72": [4.45, 9.66, 8.61], "O73": [3.36, 7.02, 9.68], "O74": [4.96, 10.43, 5.86], "O75": [2.3, 1.32, 1.66], "O76": [0.5, 7.34, 9.12], "O77": [2.61, 8.03, 7.3], "O78": [4.92, 2.35, 1.3], "O79": [9.21, 8.0, 8.51], "O81": [2.42, 0.51, 6.67], "O82": [8.27, 6.95, 2.78], "O83": [7.48, 1.34, 10.87], "O84": [3.88, 8.88, 3.19], "O87": [11.6, 3.98, 9.52], "O88": [1.76, 2.49, 10.76], "O89": [6.76, 9.08, 7.5], "O91": [7.45, 0.19, 5.32], "O92": [5.41, 4.99, 8.85], "O93": [6.95, 4.89, 11.46], "O94": [2.57, 7.12, 4.79], "O95": [6.64, 9.45, 3.61], "O96": [4.46, 6.35, 2.55], "O97": [0.26, 9.69, 7.14], "O98": [2.01, 9.56, 9.9], "O99": [3.52, 4.73, -0.08], "O101": [1.13, 3.94, 1.6], "O102": [12.35, 10.19, 2.94], "O103": [4.05, 5.18, 6.39], "O104": [6.96, 3.53, 2.95], "H105": [0.61, 8.54, 4.71]}}, {"charge": "−1", "unpaired_electrons": 0, "carriers": "on or beside the defect", "lowest_of_the_charges_tried_at_fermi_levels": "above 4.35 eV", "formation_energy_in_hse06_ev": 10.72, "formation_energy_in_r2scan_ev": 10.13, "correction_included_in_hse06_ev": 0.13, "bonds_of_the_added_H": "Al at 1.67, La at 2.38, La at 2.46 Å", "shortest_new_or_shortened_unbridged_contacts_between_the_films_cations": ["Al8–Al17 at 2.70 Å", "Al17–La26 at 3.39 Å"], "other_minima": [{"uncorrected_energy_over_this_in_hse06_ev": 0.1, "unpaired_electrons": 0}], "unpaired_electrons_tried_in_either_method": [0, 2], "starts": {"HSE06": 2, "r²SCAN": 41}, "largest_force_ev_per_angstrom": 0.018, "relaxed_positions_of_atoms_that_moved_over_0.15_angstrom": {"Al2": [7.66, 8.65, 8.99], "Al3": [3.83, 9.85, 10.19], "Al4": [2.46, 5.61, 5.64], "Al5": [9.64, 1.13, 1.53], "Al6": [4.74, 4.02, 7.59], "Al7": [3.07, 7.27, 3.16], "Al8": [1.07, 0.55, 2.87], "Al9": [10.94, 6.84, 10.99], "Al10": [7.65, 11.58, 9.45], "Al11": [1.06, 2.37, 0.91], "Al12": [5.61, 10.44, 7.52], "Al13": [8.9, 5.52, 6.21], "Al14": [5.72, 2.32, 2.85], "Al15": [5.54, 8.04, 3.06], "Al16": [11.44, 4.35, 7.85], "Al17": [11.11, 9.62, 4.25], "Al19": [9.9, 6.99, 3.52], "Al20": [8.91, 0.16, 4.43], "Al21": [2.12, 8.05, 8.94], "La22": [7.91, 2.15, 6.88], "La23": [11.21, 7.52, 7.24], "La24": [11.07, 3.3, 4.5], "La25": [10.07, 2.27, 10.22], "La26": [11.35, 0.56, 6.86], "La27": [2.63, 9.58, 5.63], "La28": [3.88, 11.22, 1.36], "La29": [6.18, 4.83, 4.78], "La30": [2.28, 4.69, 9.92], "La31": [4.95, 7.14, 7.84], "La32": [2.49, 1.03, 9.07], "La33": [8.23, 9.15, 1.53], "La34": [8.08, 5.54, 9.28], "La35": [8.24, 4.82, 1.44], "La37": [4.77, 6.81, -0.04], "La38": [5.98, 2.96, 10.68], "La39": [1.07, 8.73, 0.66], "La40": [3.02, 2.45, 5.54], "La41": [10.57, 10.01, 9.78], "La42": [3.37, 4.09, 2.14], "O43": [9.17, 0.6, 8.5], "O46": [11.49, 2.97, 6.81], "O47": [4.58, 3.17, 3.93], "O48": [9.49, 9.89, 4.95], "O49": [9.09, 5.88, -0.54], "O50": [1.26, 5.57, 6.91], "O51": [8.19, 3.32, 8.89], "O52": [4.09, 0.24, 10.71], "O53": [10.58, 5.47, 3.02], "O54": [11.23, 1.41, 2.33], "O56": [5.93, 7.16, 4.59], "O57": [8.63, 4.09, 5.33], "O58": [4.03, 8.97, 11.68], "O59": [9.73, 11.48, 0.02], "O60": [2.03, 4.35, 4.48], "O61": [10.62, 8.43, 11.71], "O63": [9.76, 1.46, 5.21], "O64": [9.99, 5.33, 7.55], "O65": [6.18, 8.14, 1.38], "O66": [1.27, 1.59, 4.3], "O68": [5.36, 0.65, 3.32], "O69": [10.76, 8.43, 2.97], "O70": [1.82, 6.81, 2.02], "O71": [3.38, 3.09, 8.2], "O72": [4.48, 9.65, 8.6], "O73": [3.34, 6.97, 9.63], "O74": [4.96, 10.39, 5.86], "O75": [2.34, 1.65, 1.87], "O76": [0.49, 7.4, 9.11], "O77": [2.62, 8.08, 7.28], "O78": [4.96, 2.37, 1.28], "O79": [9.22, 8.02, 8.55], "O81": [2.43, 0.49, 6.66], "O82": [8.35, 7.09, 2.76], "O83": [7.59, 1.41, 10.8], "O84": [3.9, 8.84, 3.23], "O87": [11.58, 4.0, 9.52], "O88": [1.74, 2.46, 10.81], "O89": [6.79, 9.1, 7.5], "O90": [9.81, 2.74, 12.59], "O91": [7.38, 0.29, 5.29], "O92": [5.45, 4.97, 8.84], "O93": [6.99, 4.88, 11.47], "O94": [2.53, 7.11, 4.79], "O95": [6.62, 9.47, 3.61], "O96": [4.44, 6.31, 2.54], "O97": [0.25, 9.74, 7.1], "O98": [2.05, 9.57, 9.88], "O99": [3.52, 4.71, -0.08], "O101": [1.04, 3.99, 1.6], "O102": [13.12, 10.4, 2.37], "O103": [4.04, 5.2, 6.4], "O104": [6.99, 3.51, 2.95], "H105": [0.54, 8.62, 4.76]}}]}